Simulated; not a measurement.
{"step": "Al(CH3CH(CH2)CH3)3F* → Al(CH3CH(CH2)CH3)2F* + CH3CH(CH2)CH3*", "abbreviations": {"CH3CH(CH2)CH3": "isobutyl, C4H9"}, "face": "IrAl(110)", "about": "Part of a network of reactions for the thermal atomic layer deposition of IrAl on itself. The slab was cut from the crystal at rev-vdW-DF2's lattice (a = 3.006 Å), and is 6.5 Å thick, with its lowest 50% of atoms held and Al and Ir outermost. In rev-vdW-DF2 it had the lowest surface energy, by only 1 to 3%, of 8 endings of 5 low-index faces that aren't polar, each in its smallest cell, at chemical potentials midway between those of the film's equilibria with its two neighbouring solids. In rev-vdW-DF2's tests of this slab with Cl, CO and an adatom, a finer k-mesh than the energies' moved an energy of adsorption by up to 0.04 eV (2.2%), a wider cell (where the site was the same) by 0.02 eV (1.0%), and more held layers by 0.08 eV (4.1%), where the percentages are of those energies' mean size.", "method": "Plane-wave PAW DFT in our DFT code. rev-vdW-DF2 made the structures and vibrations, from starts that learned potentials proposed, and r²SCAN+rVV10, optB88-vdW and RPBE are single points on those structures. optB88-vdW is close kin to rev-vdW-DF2, so their agreement shows little, and RPBE has no dispersion, so it binds large fragments too weakly. A star marks what is adsorbed. Each fragment is alone in its cell on a clean face, where a film that grows is crowded and rough. Energies are electronic, with no zero-point energy unless they say so. The slab is Al56Ir56, with its lowest 56 atoms held, in a cell of 1.79 nm² by 25 Å, with a dipole correction. Its k-mesh is 2×2 shifted for structures and 2×2 shifted for energies, which are extrapolated from a Gaussian smearing of 0.2 eV. Each energy had a search for lower electronic states. rev-vdW-DF2's also tested for a magnet, and the other methods have spin only where it found one. Wavenumbers are with the slab held still, so by the reduced mass the stretch of a bond to one of its atoms is too low, by up to about half where that atom is much the lighter. Reactants and products are each at their lowest found, and apart, from runs that aren't among those timed here. Atoms count as bonded within 1.22 times the sum of their covalent radii plus 0.1 Å, and hollows of different stacking aren't told apart.", "search": "The learned potential PET-MAD began 18 scans and 40 guesses with the bonds half made, and refined the lowest, which it also tried at 24 other places. Another learned potential climbed from 32 copies of the lowest tops. A second search began from a low pose of Al(CH3CH(CH2)CH3)3F* that DFT had relaxed. DFT tried 5 of the lowest paths, and a lower one may exist. Moves between sites and conformers are taken to be faster than the step. One calculator jumped between all these structures, which is the likely cause of any warning on its trajectory's energy.", "known_errors": ["Against 15 barriers of small molecules on Ru, Rh, Ir and NiAl, derived from measurements (three are those of functionals that match molecular beams, one of them RPBE), the mean absolute error was 0.41 eV (46% of the mean size) in rev-vdW-DF2, 0.50 (55%) in r²SCAN+rVV10, 0.35 (39%) in optB88-vdW and 0.16 (18%) in RPBE. On average rev-vdW-DF2 put the 7 from the gas 0.56 eV (77%) too low, the 5 splittings on the surface 0.29 eV (31%) too low and the 3 recombinations 0.28 eV (22%) too high. In rev-vdW-DF2, 29 differences between them of over 0.2 eV (0.87 on average) were 58% off, and 86% had the right sign. So rev-vdW-DF2 missed our pass mark (0.2 eV and 25%, with differences under 50% off and 85% right in sign). RPBE met it. Trends between faces are barely tested. No measured case had a halogen, a precursor or a large ligand, or was on Mo or a silicide.", "In all 26 whole reactions that were checked against tabulated enthalpies (of metal halides, carbonyls and RuO₄), all four methods put the way from the gaseous precursor to the film too far uphill, by a mean 1.6 to 1.9 eV a molecule (47% to 57% of the mean size). Their spread doesn't show this error, and how it's shared among the steps is unknown.", "A random 162 steps were searched again on PET-MAD alone, about three times as hard and from another seed. In rev-vdW-DF2 its top was over 0.1 eV lower (about 14% of a typical barrier) in 24, and that much higher in 11. Only 10 of the lower ones were converged saddles that lead to the products, and those were at most 0.5 eV lower.", "As a test of the program alone, VASP made r²SCAN+rVV10 single points on the same structures for 1099 steps of smaller fragments without spin. Its barriers differed from our DFT code's by a mean 0.004 eV (0.6% of their mean size), and by at most 0.03."], "outcome": "The top is a saddle that was converged on DFT's forces, with a negative curvature along its mode. DFT relaxations from its two sides gave the structures before and after it. Those could stop at 0.05 eV/Å, so either may be a shelf and no true minimum. It's the highest point of a path of several stages, not all of which DFT followed. The Al–C distance is already 2.59 Å in the minimum before this saddle, as such a bond is stretched in the reactant too. An earlier saddle, 0.02 eV lower in rev-vdW-DF2, changes how the reactants are bound, and this top is from a further search that began beyond it.", "reaction_energy_eV": {"rev-vdW-DF2": -1.17, "r²SCAN+rVV10": -1.35, "optB88-vdW": -0.92, "RPBE": -1.1, "range": "0.43 eV, 38% of their mean size (0.43 eV without RPBE)", "signs": "agree"}, "in_rev-vdW-DF2": {"apart": {"Al(CH3CH(CH2)CH3)3F*": "C to 1 Ir; F to 1 Al", "Al(CH3CH(CH2)CH3)2F*": "Al to 2 Al and 2 Ir; C to 1 Ir; F to 1 Al", "CH3CH(CH2)CH3*": "C to 1 Ir"}, "along_the_path": {"before": {"eV_against_the_top_on_the_structures_mesh": -0.66, "parting_Al1–C2_Å": 2.59, "bonded": "C to 1 Ir; F to 1 Al"}, "top": {"eV_against_the_top_on_the_structures_mesh": 0.0, "parting_Al1–C2_Å": 2.52, "bonded": "Al to 1 Al; C to 1 Ir; H to 1 Al; F to 1 Al"}, "after": {"eV_against_the_top_on_the_structures_mesh": -1.21, "parting_Al1–C2_Å": 3.59, "bonded": "Al to 1 Al and 1 Ir; C to 1 Ir; F to 1 Al"}}, "at_the_top": {"bonds_to_the_slab_Å": {"Al1–Al(s)": [3.06], "C2–Ir(s)": [2.28], "H6–Al(s)": [2.0], "F41–Al(s)": [1.89]}, "own_bonds_Å": {"Al1–C2": 2.52, "Al1–H4": 2.02, "C2–C5": 1.57, "C5–C7": 1.53, "C5–C11": 1.53, "Al1–C15": 1.98, "C15–C18": 1.54, "C18–C20": 1.53, "C18–C24": 1.53, "Al1–C28": 1.99, "C28–C31": 1.53, "C31–H32": 1.15, "C31–C33": 1.52, "C31–C37": 1.53, "Al1–F41": 1.79}, "bader_charge_e": -0.54, "bader_charges_e": {"Al1": 2.28, "C2": -0.3, "C5": 0.04, "C7": 0.02, "C11": 0.02, "C15": -0.66, "C18": 0.1, "C20": 0.01, "C24": 0.02, "C28": -0.64, "C31": 0.06, "C33": 0.01, "C37": 0.01, "F41": -0.97}, "work_function_eV": {"clean": 5.18, "with_it": 4.59}, "d_band_centre_of_the_bonded_atoms_when_clean_eV": -1.7, "largest_move_of_a_slab_atom_Å": 0.29, "wavenumbers_cm-1": "64i 35 44 50 54 69 78 84 85 99 103 115 124 129 152 156 169 185 221 235 250 258 262 272 280 310 323 335 344 362 363 380 385 421 485 514 537 562 627 641 648 671 773 798 811 879 883 891 898 935 939 941 941 958 998 1009 1017 1034 1057 1077 1127 1136 1150 1157 1159 1167 1178 1191 1193 1233 1258 1291 1296 1317 1338 1341 1342 1357 1358 1362 1378 1384 1386 1415 1423 1425 1426 1426 1429 1430 1439 1442 1444 1449 1451 1487 2297 2627 2848 2864 2877 2879 2896 2905 2906 2913 2913 2916 2922 2927 2957 2964 2971 2974 2977 2979 2979 2991 2995 2997 3001 3006 3015", "structure_Å": "Al1 0.00 0.00 2.89; C2 0.29 2.38 2.10; H3 1.24 2.00 2.48; H4 -0.56 1.93 2.64; C5 0.21 3.86 2.61; H6 0.16 4.63 1.79; C7 1.47 4.23 3.39; H8 2.37 4.05 2.79; H9 1.45 5.29 3.69; H10 1.54 3.62 4.30; C11 -1.07 4.11 3.41; H12 -1.12 5.16 3.74; H13 -1.96 3.91 2.79; H14 -1.11 3.46 4.29; C15 1.34 0.00 4.35; H16 1.20 0.95 4.90; H17 0.87 -0.77 4.99; C18 2.84 -0.31 4.25; H19 3.24 -0.39 5.28; C20 3.11 -1.65 3.56; H21 2.80 -1.63 2.50; H22 2.55 -2.47 4.05; H23 4.18 -1.90 3.58; C24 3.61 0.82 3.56; H25 4.68 0.59 3.47; H26 3.50 1.77 4.10; H27 3.23 0.98 2.53; C28 -1.87 0.18 3.55; H29 -1.82 0.08 4.66; H30 -2.25 1.20 3.38; C31 -2.90 -0.81 3.02; H32 -2.79 -0.80 1.87; C33 -2.66 -2.24 3.47; H34 -2.78 -2.31 4.57; H35 -1.65 -2.61 3.22; H36 -3.40 -2.93 3.02; C37 -4.34 -0.38 3.30; H38 -4.54 0.63 2.92; H39 -4.51 -0.37 4.39; H40 -5.06 -1.08 2.85; F41 0.16 -1.55 2.01; Al(s) 0.17 -1.32 0.13; Ir(s) 0.22 1.38 0.05; Al(s) 0.16 3.95 -0.09"}}, "notes": ["Whatever has over nine atoms other than H is in a wider cell than the rest. Each energy is taken against its own cell's clean slab."], "run_times": ["a search for a fragment's poses with the learned potential PET-MAD (153 atoms): 2,216 s on 16 vCPUs (Intel Xeon).", "a search for a step's saddles with the learned potential PET-MAD, 3 runs (153 atoms): 2,963 to 3,318 s each on 16 vCPUs (AMD EPYC, Intel Xeon).", "rev-vdW-DF2 search for a saddle and its ends in our DFT code, with the learned potential PET-MAD choosing the steps, 4 runs (153 atoms): 1,093 to 5,222 s each on 16 vCPUs (AMD EPYC, Intel Xeon).", "rev-vdW-DF2 relaxation of a slab in our DFT code (112 atoms): 81 s on 16 vCPUs (AMD EPYC).", "rev-vdW-DF2 single point on a slab in our DFT code, with a search for lower electronic states, 3 runs (112 to 153 atoms): 57 to 543 s each on 16 vCPUs (AMD EPYC).", "r²SCAN+rVV10 single point on a slab in our DFT code, with a search for lower electronic states, 2 runs (112 to 153 atoms): 245 to 345 s each on 16 vCPUs (AMD EPYC).", "optB88-vdW single point on a slab in our DFT code, with a search for lower electronic states, 2 runs (112 to 153 atoms): 60 to 75 s each on 16 vCPUs (AMD EPYC).", "RPBE single point on a slab in our DFT code, with a search for lower electronic states, 2 runs (112 to 153 atoms): 44 to 50 s each on 16 vCPUs (AMD EPYC).", "searches for saddles and their ends with a learned potential, and not DFT (153 atoms): 27 s on one shared H100.", "rev-vdW-DF2 force constants of an adsorbate by finite differences in our DFT code, 7 runs (153 atoms): 1,080 to 3,226 s each on 16 vCPUs (AMD EPYC, Intel Xeon)."]}